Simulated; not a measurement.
{"case": "B in place of Ga or In at the interface of In₀.₂₅Ga₀.₇₅N on GaN(0001)", "method": "The results below are calculated by density functional theory, and not measured. Each follows the name of its functional. The learned potential PET-MAD relaxed 102 starting structures. From its lowest, undistorted sites and forms found in other regions, r²SCAN in our DFT code (PAW, 500 eV, Gaussian smearing of 0.1 eV) relaxed 18 to 0.02 eV/Å on a shifted 4×4 k-mesh, and gave the listed sites' values on 8×8. The cell keeps the clean superlattice's size. HSE06, also in our DFT code, ran on the whole cell at r²SCAN's structures. Its value is its difference from r²SCAN on 4×4, added to r²SCAN's. Taking that on 3×3 instead moves the energies and shifts that are given by up to 0.01 eV. Band edges are the bulk crystal's in the same functional, placed in the cell by the potential at its atoms. For the lower density, only each region's lowest site, and any undistorted rival of a distorted one, were relaxed again by r²SCAN in a wider cell, with spin where they had it and values on 3×3. The meshes leave a change of under about 0.03 eV between the densities unresolved. A site has spin only where a moment is given. Nothing has spin–orbit coupling.", "check_against_measurements": "Eight partition energies, of B, P and As between Si or Ge and SiGe and of Be and Zn at junctions on GaAs and InP, were compared with values worked out from measured concentrations, after scaling to the measured alloy where that differed. r²SCAN had the preferred side right in all eight and missed them by 0.05 eV (root mean square), and HSE06 by 0.07 eV, against 0.12 eV for guessing no preference. Arsenic was tested only against Ge, and the values on Si are means over two ordered alloys, of which that with 25% Ge gave P no preference. No measurement tested the segregation energies to the interface itself, the shifts, the offsets, any interstitial, any other dopant or host, or any other sort of junction.", "numerical_checks": "In 13 cases at such junctions, r²SCAN single points in VASP came within 0.02 eV of our DFT code's for one segregation energy each and any shift, and a finer k-mesh moved those by up to 0.02 eV. A longer search found no lower site for that energy. In eight more, with Li, Na, Cu, Br, Tl, Pb, Sc and Cd, r²SCAN in VASP came within 0.03 eV.", "limits": "This is one ordered interface at 0 K, with one dopant atom in each cell. It has no steps, dislocations, vacancies, clusters or second phases, which can dominate a real sample, and nothing tests whether so much of the dopant would dissolve.", "interface": "Calculated figures here are r²SCAN's, unless another method is named. The cell is a coherent (0001) superlattice of 23 Å of GaN and 24 Å of In₀.₂₅Ga₀.₇₅N, in the wurtzite structure, at r²SCAN's lattice constant of GaN (a = 3.183 Å). The In₀.₂₅Ga₀.₇₅N is compressed by 2.8% in the plane. The In₀.₂₅Ga₀.₇₅N is an ordered stand-in for the random alloy, in which every N has one In and three Ga neighbours. The two interfaces have opposite polarisation charges, and the doped one, in the cell's middle, has the In₀.₂₅Ga₀.₇₅N on the Ga-polar face. In the clean cell no carriers screen those charges, so an electron's energy changes by +0.24 eV/nm upwards through the GaN and by −0.24 through the In₀.₂₅Ga₀.₇₅N. These fields depend on the layers' thicknesses, and a dopant's carriers can screen them. The atoms and the period were relaxed in r²SCAN from the ideal lattice's sites. No intermixed or stepped interface was tried, and there are no dislocations.", "definitions": "The segregation energy is that of the cell with B on the lowest site found at the interface, less that with it on the lowest found in one side's interior, both in place of Ga or In. It is negative where the dopant prefers the interface, which reaches from about 3.8 Å under the boundary to 2.7 Å over it. The boundary is the height at which GaN, below, meets In₀.₂₅Ga₀.₇₅N. The energies in sites count from that lowest site at the interface. Every cell is neutral and has one dopant, so in an interior too the dopants form a sheet. Its carriers can pass to the other side, 1 to 2 nm away, so that reference isn't a bulk crystal's at a set Fermi level. The shift is the rise that the dopant gives to the bands of In₀.₂₅Ga₀.₇₅N against those of GaN, from the electrostatic potential at each side's deep atoms, followed along its slope to the boundary. Only one of the cell's two interfaces is doped. An offset is the edge of In₀.₂₅Ga₀.₇₅N less that of GaN. Sites that replace different atoms are compared at the chemical potentials that the crystals GaN and InGa₃N₄ set. It wasn't tried in place of N or as an interstitial, where it may lie lower.", "warnings": ["Some of these results are doubtful; see the notes after them."], "dopant_density_in_1e14_per_cm2": 2.85, "segregation_energy_eV": {"from the interior of GaN": {"r2SCAN": -0.66, "HSE06": -0.65}, "from the interior of In₀.₂₅Ga₀.₇₅N": {"r2SCAN": -0.07, "HSE06": -0.08}}, "band_offset_shift_eV": {"r2SCAN": -0.15, "HSE06": -0.16}, "lowest_site_at_the_interface": {"relaxed_in": "r2SCAN", "place": "the second atomic layer of In₀.₂₅Ga₀.₇₅N", "sort": "in place of Ga", "height_over_the_boundary_A": 1.8, "neighbours": "3 N at 1.49 to 1.54 Å", "replaces_atom": 77, "moved_off_that_site_A": 0.5}, "partition_energy_eV": {"inside In₀.₂₅Ga₀.₇₅N less inside GaN": {"r2SCAN": -0.59, "HSE06": -0.57}}, "band_offsets_eV": {"r2SCAN": {"clean": {"valence": 0.21, "conduction": -0.57}, "doped": {"valence": 0.06, "conduction": -0.72}}, "HSE06": {"clean": {"valence": 0.21, "conduction": -0.6}, "doped": {"valence": 0.05, "conduction": -0.76}}}, "at_a_lower_density_in_r2SCAN": {"dopant_density_in_1e14_per_cm2": 0.71, "segregation_energy_eV": {"from the interior of GaN": -0.34, "from the interior of In₀.₂₅Ga₀.₇₅N": 0.08}, "band_offset_shift_eV": 0.08, "neighbours_at_the_interface": "4 N at 1.60 to 1.73 Å"}, "sites": [{"relaxed_in": "r2SCAN", "place": "the interior of GaN", "sort": "in place of Ga", "height_over_the_boundary_A": -11.3, "neighbours": "4 N at 1.61 to 1.73 Å", "replaces_atom": 37, "counts_as_the_interface": false, "energy_eV": {"r2SCAN": 0.66, "HSE06": 0.65}}, {"relaxed_in": "r2SCAN", "place": "the interior of GaN", "sort": "in place of Ga", "height_over_the_boundary_A": -11.2, "neighbours": "3 N at 1.55 to 1.56 Å", "replaces_atom": 37, "counts_as_the_interface": false, "energy_eV": {"r2SCAN": 0.75}}, {"relaxed_in": "r2SCAN", "place": "the fifth atomic layer of GaN", "sort": "in place of Ga", "height_over_the_boundary_A": -6.1, "neighbours": "4 N at 1.61 to 1.73 Å", "replaces_atom": 55, "counts_as_the_interface": false, "energy_eV": {"r2SCAN": 0.64}}, {"relaxed_in": "r2SCAN", "place": "the third atomic layer of GaN", "sort": "in place of Ga", "height_over_the_boundary_A": -3.5, "neighbours": "4 N at 1.61 to 1.73 Å", "replaces_atom": 61, "counts_as_the_interface": true, "energy_eV": {"r2SCAN": 0.65}, "band_offset_shift_eV": {"r2SCAN": 0.02}}, {"relaxed_in": "r2SCAN", "place": "the first atomic layer of GaN", "sort": "in place of Ga", "height_over_the_boundary_A": -0.9, "neighbours": "4 N at 1.59 to 1.77 Å", "replaces_atom": 69, "counts_as_the_interface": true, "energy_eV": {"r2SCAN": 0.57}, "band_offset_shift_eV": {"r2SCAN": -0.03}}, {"relaxed_in": "r2SCAN", "place": "the first atomic layer of GaN", "sort": "in place of Ga", "height_over_the_boundary_A": -0.8, "neighbours": "3 N at 1.52 to 1.54 Å", "replaces_atom": 69, "moved_off_that_site_A": 0.4, "counts_as_the_interface": true, "energy_eV": {"r2SCAN": 0.55}, "band_offset_shift_eV": {"r2SCAN": -0.32}}, {"relaxed_in": "r2SCAN", "place": "the second atomic layer of In₀.₂₅Ga₀.₇₅N", "sort": "in place of Ga", "height_over_the_boundary_A": 1.8, "neighbours": "3 N at 1.49 to 1.54 Å", "replaces_atom": 77, "moved_off_that_site_A": 0.5, "counts_as_the_interface": true, "energy_eV": {"r2SCAN": 0.0, "HSE06": 0.0}, "band_offset_shift_eV": {"r2SCAN": -0.15, "HSE06": -0.16}}, {"relaxed_in": "r2SCAN", "place": "the interior of In₀.₂₅Ga₀.₇₅N", "sort": "in place of Ga", "height_over_the_boundary_A": 12.6, "neighbours": "3 N at 1.50 to 1.54 Å", "replaces_atom": 109, "moved_off_that_site_A": 0.5, "counts_as_the_interface": false, "energy_eV": {"r2SCAN": 0.07, "HSE06": 0.08}}], "change_in_an_electrons_potential_energy": {"about": "In r²SCAN, with the dopant on that lowest site: the median over the other atoms in slices of 4 Å, against the deep atoms of GaN.", "height_over_the_boundary_A": [-22, -18, -14, -10, -6, -2, 2, 6, 10, 14, 18, 22], "eV": [-0.03, -0.02, -0.01, 0.0, 0.02, 0.06, -0.02, -0.09, -0.09, -0.07, -0.06, -0.04]}, "structures": {"about": "Cartesian positions in Å, both relaxed in r²SCAN. The doped one has the lowest site at the interface, and began from PET-MAD's relaxed structure. Atoms count from 1.", "cell": [[6.3656, 0.0, 0.0], [-3.1828, 5.5127, 0.0], [0.0, 0.0, 47.6252]], "boundary_z": 23.07, "clean": ["N 0.000 1.827 0.677", "N -1.602 4.600 0.676", "N 3.183 1.838 0.812", "N 1.601 4.600 0.677", "Ga 1.579 0.912 1.369", "Ga 4.786 0.912 1.369", "Ga 0.000 3.675 1.312", "Ga 3.182 3.690 1.369", "N 1.584 0.915 3.312", "N 4.781 0.915 3.312", "N 0.000 3.676 3.276", "N 3.182 3.684 3.312", "Ga 0.000 1.843 3.950", "Ga -1.588 4.592 3.950", "Ga 3.183 1.838 3.939", "Ga 1.587 4.592 3.950", "N 0.000 1.841 5.897", "N -1.589 4.593 5.897", "N 3.182 1.838 5.890", "N 1.588 4.593 5.897", "Ga 1.592 0.920 6.538", "Ga 4.773 0.920 6.538", "Ga -0.001 3.676 6.546", "Ga 3.182 3.675 6.538", "N 1.591 0.919 8.487", "N 4.774 0.919 8.487", "N -0.001 3.676 8.492", "N 3.182 3.676 8.487", "Ga 0.000 1.838 9.133", "Ga -1.593 4.595 9.133", "Ga 3.182 1.838 9.132", "Ga 1.591 4.595 9.133", "N -0.001 1.838 11.081", "N -1.592 4.595 11.081", "N 3.182 1.838 11.080", "N 1.591 4.595 11.081", "Ga 1.591 0.919 11.726", "Ga 4.773 0.919 11.726", "Ga -0.001 3.676 11.726", "Ga 3.182 3.675 11.726", "N 1.591 0.919 13.674", "N 4.773 0.919 13.674", "N -0.001 3.676 13.675", "N 3.182 3.675 13.674", "Ga -0.001 1.837 14.319", "Ga -1.593 4.595 14.319", "Ga 3.182 1.838 14.320", "Ga 1.591 4.595 14.319", "N -0.002 1.837 16.267", "N -1.594 4.595 16.267", "N 3.181 1.838 16.268", "N 1.591 4.595 16.267", "Ga 1.590 0.919 16.914", "Ga 4.772 0.919 16.914", "Ga -0.002 3.676 16.907", "Ga 3.181 3.675 16.914", "N 1.590 0.919 18.863", "N 4.772 0.919 18.864", "N -0.002 3.675 18.853", "N 3.181 3.675 18.863", "Ga -0.002 1.843 19.503", "Ga -1.589 4.592 19.503", "Ga 3.181 1.838 19.513", "Ga 1.585 4.592 19.504", "N -0.002 1.847 21.450", "N -1.586 4.589 21.450", "N 3.181 1.838 21.468", "N 1.581 4.589 21.450", "Ga 1.579 0.913 22.090", "Ga 4.782 0.913 22.090", "Ga -0.002 3.675 22.125", "Ga 3.181 3.687 22.090", "N 1.507 0.871 24.020", "N 4.854 0.871 24.020", "N -0.002 3.675 24.101", "N 3.180 3.769 24.020", "Ga -0.002 1.816 24.722", "Ga -1.612 4.604 24.722", "In 3.181 1.837 24.815", "Ga 1.608 4.604 24.722", "N -0.002 1.739 26.676", "N -1.678 4.642 26.676", "N 3.181 1.837 26.949", "N 1.674 4.642 26.676", "Ga 1.552 0.896 27.436", "Ga 4.810 0.896 27.436", "In -0.002 3.674 27.480", "Ga 3.181 3.719 27.436", "N 1.494 0.863 29.384", "N 4.869 0.863 29.384", "N -0.001 3.674 29.625", "N 3.182 3.785 29.384", "Ga -0.001 1.798 30.142", "Ga -1.627 4.613 30.142", "In 3.182 1.837 30.155", "Ga 1.625 4.613 30.143", "N -0.001 1.730 32.087", "N -1.685 4.647 32.087", "N 3.182 1.837 32.310", "N 1.684 4.647 32.087", "Ga 1.559 0.900 32.838", "Ga 4.805 0.900 32.838", "In -0.001 3.675 32.864", "Ga 3.182 3.711 32.838", "N 1.499 0.866 34.784", "N 4.866 0.866 34.784", "N 0.000 3.675 35.015", "N 3.182 3.782 34.784", "Ga 0.000 1.800 35.537", "Ga -1.625 4.613 35.536", "In 3.183 1.838 35.562", "Ga 1.624 4.613 35.536", "N 0.000 1.731 37.482", "N -1.685 4.648 37.482", "N 3.183 1.838 37.712", "N 1.684 4.648 37.482", "Ga 1.559 0.901 38.235", "Ga 4.806 0.901 38.235", "In 0.000 3.676 38.259", "Ga 3.182 3.713 38.235", "N 1.500 0.867 40.180", "N 4.865 0.867 40.180", "N 0.000 3.676 40.410", "N 3.183 3.781 40.180", "Ga 0.000 1.800 40.930", "Ga -1.625 4.614 40.930", "In 3.183 1.839 40.966", "Ga 1.625 4.614 40.930", "N 0.000 1.730 42.874", "N -1.685 4.649 42.874", "N 3.183 1.838 43.121", "N 1.685 4.649 42.874", "Ga 1.553 0.898 43.634", "Ga 4.812 0.898 43.634", "In 0.000 3.676 43.645", "Ga 3.183 3.720 43.634", "N 1.487 0.859 45.581", "N 4.878 0.859 45.581", "N 0.000 3.676 45.788", "N 3.183 3.797 45.581", "Ga 0.000 1.813 46.339", "Ga -1.613 4.607 46.339", "In 3.183 1.838 46.310", "Ga 1.613 4.607 46.339"], "doped": ["N 0.003 1.873 0.643", "N -1.599 4.647 0.643", "N 3.185 1.886 0.780", "N 1.604 4.647 0.643", "Ga 1.582 0.960 1.342", "Ga 4.789 0.960 1.343", "Ga 0.003 3.724 1.284", "Ga 3.186 3.738 1.342", "N 1.588 0.973 3.289", "N 4.784 0.973 3.289", "N 0.003 3.733 3.253", "N 3.186 3.741 3.289", "Ga 0.003 1.901 3.933", "Ga -1.584 4.650 3.934", "Ga 3.186 1.896 3.923", "Ga 1.590 4.650 3.934", "N 0.003 1.908 5.884", "N -1.586 4.660 5.884", "N 3.186 1.905 5.878", "N 1.592 4.660 5.884", "Ga 1.595 0.987 6.532", "Ga 4.776 0.987 6.532", "Ga 0.003 3.743 6.539", "Ga 3.186 3.742 6.532", "N 1.594 0.995 8.484", "N 4.777 0.995 8.484", "N 0.003 3.752 8.489", "N 3.185 3.752 8.484", "Ga 0.003 1.914 9.137", "Ga -1.589 4.672 9.136", "Ga 3.185 1.915 9.136", "Ga 1.594 4.672 9.136", "N 0.002 1.924 11.088", "N -1.589 4.680 11.088", "N 3.185 1.923 11.087", "N 1.594 4.680 11.088", "Ga 1.593 1.005 11.739", "Ga 4.776 1.005 11.739", "Ga 0.002 3.762 11.740", "Ga 3.185 3.762 11.738", "N 1.593 1.014 13.690", "N 4.776 1.014 13.690", "N 0.002 3.772 13.692", "N 3.185 3.770 13.689", "Ga 0.002 1.934 14.341", "Ga -1.592 4.690 14.343", "Ga 3.184 1.933 14.339", "Ga 1.595 4.690 14.343", "N 0.002 1.944 16.293", "N -1.595 4.699 16.295", "N 3.184 1.940 16.289", "N 1.598 4.699 16.295", "Ga 1.594 1.027 16.943", "Ga 4.775 1.027 16.943", "Ga 0.002 3.785 16.938", "Ga 3.184 3.772 16.952", "N 1.592 1.038 18.895", "N 4.776 1.038 18.895", "N 0.002 3.802 18.884", "N 3.184 3.767 18.909", "Ga 0.001 1.969 19.532", "Ga -1.593 4.713 19.538", "Ga 3.184 1.927 19.580", "Ga 1.596 4.713 19.537", "N 0.001 2.010 21.470", "N -1.608 4.729 21.476", "N 3.184 1.899 21.577", "N 1.610 4.730 21.476", "Ga 1.511 1.036 22.172", "Ga 4.856 1.036 22.172", "Ga 0.001 3.844 22.160", "Ga 3.184 3.781 22.095", "N 1.276 1.037 24.160", "N 5.091 1.037 24.160", "N 0.001 4.012 24.039", "N 3.184 3.798 24.013", "B 0.001 1.397 24.850", "Ga -1.619 4.641 24.700", "In 3.183 1.847 24.757", "Ga 1.621 4.642 24.700", "N 0.001 1.597 26.375", "N -1.678 4.577 26.642", "N 3.183 1.792 26.886", "N 1.679 4.578 26.642", "Ga 1.562 0.838 27.331", "Ga 4.804 0.838 27.331", "In 0.001 3.538 27.289", "Ga 3.183 3.667 27.389", "N 1.484 0.834 29.277", "N 4.882 0.834 29.277", "N 0.000 3.623 29.470", "N 3.183 3.741 29.320", "Ga 0.000 1.768 30.056", "Ga -1.615 4.573 30.028", "In 3.183 1.788 30.061", "Ga 1.615 4.573 30.028", "N 0.001 1.709 31.998", "N -1.676 4.626 31.981", "N 3.183 1.814 32.216", "N 1.677 4.626 31.981", "Ga 1.562 0.877 32.748", "Ga 4.805 0.877 32.748", "In 0.001 3.654 32.782", "Ga 3.184 3.693 32.733", "N 1.500 0.853 34.697", "N 4.868 0.853 34.697", "N 0.001 3.664 34.932", "N 3.184 3.771 34.688", "Ga 0.001 1.788 35.456", "Ga -1.625 4.602 35.455", "In 3.184 1.828 35.479", "Ga 1.627 4.602 35.455", "N 0.001 1.729 37.405", "N -1.683 4.647 37.405", "N 3.184 1.838 37.633", "N 1.686 4.647 37.405", "Ga 1.561 0.901 38.163", "Ga 4.807 0.901 38.163", "In 0.001 3.675 38.189", "Ga 3.184 3.713 38.165", "N 1.502 0.878 40.113", "N 4.867 0.877 40.113", "N 0.002 3.687 40.344", "N 3.184 3.790 40.114", "Ga 0.001 1.811 40.870", "Ga -1.623 4.626 40.870", "In 3.184 1.848 40.907", "Ga 1.626 4.625 40.871", "N 0.002 1.752 42.818", "N -1.683 4.671 42.819", "N 3.184 1.861 43.066", "N 1.686 4.671 42.819", "Ga 1.555 0.921 43.585", "Ga 4.814 0.921 43.585", "In 0.002 3.698 43.598", "Ga 3.185 3.743 43.585", "N 1.489 0.894 45.536", "N 4.881 0.894 45.536", "N 0.002 3.712 45.744", "N 3.185 3.829 45.536", "Ga 0.002 1.849 46.301", "Ga -1.612 4.643 46.300", "In 3.185 1.872 46.275", "Ga 1.616 4.643 46.300"]}, "notes_on_the_results": {"warnings": ["The clean cell has a built-in field, so its band edges are followed to the boundary, and in r²SCAN its offsets change by 0.05 eV for each Å by which that is placed differently.", "The lowest site is interstitial or distorted, so its shift may be mostly its own dipole's, which a like site that points the other way would reverse.", "In r²SCAN the segregation energy from GaN changes by +0.32 eV at the lower density, so the main value isn't a lone dopant's.", "In r²SCAN the segregation energy from In₀.₂₅Ga₀.₇₅N changes by +0.15 eV at the lower density, so the main value isn't a lone dopant's."]}, "run_times": ["r²SCAN relaxation in our DFT code, 19 runs (144 atoms): 91 to 361 s each on 16 vCPUs (AMD EPYC, Intel Xeon).", "search of the dopant's sites with the learned potential PET-MAD (144 atoms): 323 s on 16 vCPUs (AMD EPYC).", "r²SCAN single point in our DFT code, 19 runs (4 to 144 atoms): 7 to 487 s each on 16 vCPUs (AMD EPYC).", "HSE06 single point in our DFT code, 8 runs (144 atoms): 105 to 159 s each on 32 vCPUs (AMD EPYC).", "r²SCAN relaxation in our DFT code, 5 runs (576 atoms): 253 to 1,223 s each on 32 vCPUs (AMD EPYC).", "r²SCAN single point in our DFT code, 5 runs (576 atoms): 448 to 797 s each on 60 vCPUs (AMD EPYC, Intel Xeon).", "r²SCAN band edges of a bulk crystal in our DFT code, 4 runs (4 to 16 atoms): 6 to 20 s each on 16 vCPUs (AMD EPYC).", "HSE06 band edges of a bulk crystal in our DFT code, 2 runs (4 to 16 atoms): 10 to 43 s each on 16 vCPUs (AMD EPYC)."]}